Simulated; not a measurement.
{"formula": "Zn3B7O13Cl", "space_group": "R3c", "property": "elastic stiffness", "method": {"name": "r²SCAN, from the stresses under strains of about 1% with the atoms relaxed, at 0 K", "program": "dft", "known_error": "In our tests of r²SCAN on semiconductors and insulators without moments, the bulk modulus was typically 6% from the measured one (167 crystals), and the shear modulus 4%, mostly too high (57)."}, "notes": ["The constants are the independent ones, in Voigt's notation, with x along a and y in the plane of a and b.", "The first three moduli are a polycrystal's, as Hill's means of Reuss's and Voigt's bounds, and they give the sound speeds and the Debye temperature. The hydrostatic bulk modulus is a single crystal's, in the limit of zero pressure. The minimum conductivity is Cahill's estimate of what vibrations alone would carry in the same solid fully disordered, at high temperature, and isn't the crystal's.", "An elastically stable crystal can still have unstable vibrations.", "The remaining notes are on the crystal's structure and ground state.", "The gap in r²SCAN is typically 20 to 30% too narrow, by our tests."], "values": {"bulk_modulus_GPa": 151, "shear_modulus_GPa": 96.2, "young_modulus_GPa": 238, "poisson_ratio": 0.24, "elastically_stable": true, "elastic_constants_GPa": {"C11": 298, "C12": 97.3, "C13": 82.0, "C33": 252, "C44": 94.3, "C14": -10.9}, "density_g_per_cm3": 3.88, "hydrostatic_bulk_modulus_GPa": 151, "bulk_modulus_bounds_GPa": [151, 152], "shear_modulus_bounds_GPa": [95.6, 96.8], "universal_anisotropy_index": 0.07, "bulk_over_shear_modulus": 1.57, "young_moduli_along_x_y_z_GPa": [250, 250, 218], "linear_compressibilities_along_x_y_z_per_TPa": [1.98, 1.98, 2.69], "longitudinal_sound_speed_km_per_s": 8.49, "transverse_sound_speed_km_per_s": 4.98, "mean_sound_speed_km_per_s": 5.52, "debye_temperature_K": 784, "minimum_lattice_thermal_conductivity_W_per_m_K": 2.3}, "structure": {"cell": {"a": 8.532, "c": 20.976}, "sites": [["Zn", "18b", 0.041, 0.5198, 0], ["B", "6a", 0, 0, 0.1094], ["B", "18b", 0.0042, 0.5017, 0.2564], ["B", "18b", 0.102, 0.2043, 0.4781], ["O", "6a", 0, 0, 0.4955], ["O", "18b", -0.0005, 0.16, 0.612], ["O", "18b", 0.023, 0.2213, 0.9187], ["O", "18b", 0.0261, 0.4373, 0.6947], ["O", "18b", 0.0704, 0.3755, 0.1371], ["Cl", "6a", 0, 0, 0.2747]], "relaxed_in": "r²SCAN", "starting_structure": "a calculated one from the Materials Project"}, "ground_state": {"method": "r²SCAN", "program": "dft", "energy_above_hull_meV_per_atom": 0, "magnetic_order": "none"}, "run_times": {"this_property": ["r²SCAN relaxation in a fixed cell for the elastic constants, 5 runs (48 atoms, 50 k-points): from 19 s (2 steps) to 54 s (5 steps) on 16 vCPUs (AMD EPYC), summing to 3.4 min."]}}